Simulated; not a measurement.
{"defect": "a vacancy of O", "place": "4.7 Å from the electrode's outer plane at interface 2, in the monoclinic HfO₂", "stack": "monoclinic HfO₂(001) between TaC(001) electrodes", "series": ["A vacancy of O (3-fold in the interior), in a stack of monoclinic HfO₂(001) between TaC(001) electrodes, by its depth"], "model": "The clean cell has 310 atoms and an area of 132 Å², with sides of 11.5 and 11.6 Å. It repeats the electrode and the oxide with no vacuum, so it's a shorted capacitor with two interfaces, whose outer planes of metal are 19.3 Å apart. The electrode is 5 atomic planes of rock-salt TaC(001). It's strained by +1.8% and +0.5% in the plane, to fit the oxide, which has r²SCAN's lattice. The oxide has its exact formula, with no further oxygen for the electrode. From interface 1 to 2, its planes of 10 cations have 13, 17, 20, 20, 20, 18 and 12 O atoms before, between and after them. The electrode has drawn O outwards, so that the oxide's outer layers are rebuilt and have O vacancies of their own. The learned potential PET-MAD annealed its faces from 2200 K, with springs that kept the electrode whole and the layers from mixing. r²SCAN took the lowest of 2 such stacks, tried 14 local disturbances on it (none of the last round lowered it by over 0.06 eV), and relaxed its atoms and period. It is one model, and a real interface has many structures. ", "method": "Plane-wave PAW DFT, with waves that fade out about a cutoff of 510 eV and end at 561, a shifted 2×2×1 k-mesh and 0.2 eV of Gaussian smearing, extrapolated to none. The meta-GGA r²SCAN and the screened hybrid HSE06 each relaxed all the atoms, and the meta-GGA LAK is a single point on r²SCAN's structures. Each functional's last run had a search for lower electronic states, and a free spin unless a note says otherwise. A hybrid gives the oxide the widest gap of these, and is the least suited to the metal. The learned potential PET-MAD relaxed 8 starts at this site. r²SCAN relaxed 3 of the resulting forms and the unrelaxed site, and then the lowest with its ions moved as for a higher and a lower charge. HSE06 began from r²SCAN's lowest, from any near rival of another charge, from the unrelaxed site, and with those moves if a level lay near the Fermi level. Before r²SCAN's lowest form was chosen, another learned potential relaxed 64 distortions of the best so far, and r²SCAN relaxed 1 of the new forms that it gave. The lattice is the clean stack's. Every formation energy includes r²SCAN's step to a 4×4×1 mesh, which is −0.02 eV. The oxide's band edges are its bulk's in the same functional, lined up by the potential at its inner atoms. The cell is neutral, so any charge on the defect comes from the electrodes, whose Fermi level sets it. Every value is for this cell's 7.5 × 10¹³ defects per cm², with no correction to a lone defect. Inside the oxide that density favours smaller charges, lowers a positive defect's levels and raises a negative one's. No value has vibrations or temperature.", "known_errors": "Against 10 measured barriers for electrons, in stacks with stoichiometric interfaces, HSE06 was 1.34 eV off on average (42% of their size), mostly too low. That failed our check, as it did no better between like cases than predicting no change. Against 8 measured barriers for electrons, in stacks with oxidised interfaces, HSE06 was 0.80 eV off on average (25% of their size), mostly too low. That failed our check, as it did no better between like cases than predicting no change. A defect's shift of the barrier had the measured sign in 9 of 9 cases in HSE06, as a median over sites, though 7 of those medians were under 0.1 eV. No formation energy or size of a shift was checked. Where this model's barriers differ from a real gate's, a defect inside the oxide can take another charge there, and its energy differs by about its charge times that. In r²SCAN, doubling the cell's area (at one k-point) lowered the formation energies of charged defects inside the oxide by 0.07 to 0.21 eV in HfO₂ (four cases, averaging 3.5% of their mean size) and by 0.4 to 0.5 eV in SiO₂ (three, 23%). It moved two in amorphous Al₂O₃ by −0.1 and +0.7 eV, the second of which had rebuilt the small cell's glass, and two at an interface by up to 0.06 eV. A harder search, from other random starts, agreed within 0.02 eV in 22 of 23 sampled cases, and lowered one O vacancy in a glass by 1.4 eV (23%). Both used only PET-MAD. Further starts from another learned potential lowered 5 of 50 cases by over 0.1 eV, by a median of 0.4 eV (19%) and up to 4.8, and the method says whether this case had those. No search annealed, so a lower form can still be missed, above all in a glass.", "conventions": "A formation energy exchanges atoms with O₂ molecules. Edges and peaks count from the Fermi level, and the near atoms' places from the defect, with z rising through the oxide from interface 1 to 2. The barrier runs from the Fermi level to the oxide's conduction edge, and HSE06's is for its own relaxed stack. The bands' shift fades towards a far electrode because the two are shorted. A peak is one in the density of Kohn–Sham states on the oxide's atoms near the defect, between −5 and +2.8 eV, and isn't a charge transition level. An orbital of both spins that lay wholly on those atoms would count as two states. The defect's charge state counts from the clean site, and is inferred from the count of electrons, the spin and the electrode's gain of Bader electrons, where those agree. Other charge states are given if they were found within 0.7 eV in r²SCAN, or 0.35 in HSE06. The electrode's gain is a tenth to four fifths of the charge, since the oxide's polarisation offsets part of it, and its outer layer can take part. The energy of moving this site's O atom elsewhere is the vacancy's formation energy plus that of the O in its new place, in a separate cell with r²SCAN's structure, so the two don't interact. A negative scavenging energy means that the electrode's interior would take it. An O that is added at the interface often takes another's site and pushes that one along it or into the oxide, so its energy depends on this model's structure.", "the_site_in_the_clean_stack_in_r²SCAN": [{"atom": "O280", "bonds_angstrom": ["Hf 2.04", "Hf 2.09", "Hf 2.14"], "bader_charge": -1.32}], "formation_energy_eV": {"HSE06": 5.78, "LAK": 5.9, "r²SCAN": 6.0}, "inferred_charge_state": {"HSE06": "+1", "LAK": "+1", "r²SCAN": "+1"}, "other_charge_states_found_eV_higher": {"HSE06": {"0": 0.27, "+2": 0.25}, "LAK": {"0": 0.33}, "r²SCAN": {"+2": 0.31, "0": 0.3}}, "scavenging_energies_eV": {"between the electrode's inner atoms": {"HSE06": 7.27, "LAK": 7.58, "r²SCAN": 7.21}, "in a vacancy of C that the electrode already has": {"HSE06": 3.49, "LAK": 3.24, "r²SCAN": 3.17}}, "moving_its_O_to_the_nearer_interface_eV": {"HSE06": 1.14, "LAK": 0.92, "r²SCAN": 1.11}, "agreement_of_the_functionals": {"formation_energy": "the same sign in all, with a spread of 0.22 eV, or 4% of its mean size"}, "relaxed_structure": {"HSE06": {"bonds_angstrom": {"Hf270": {"O256": 1.95, "O290": 2.0, "O275": 2.09, "O254": 2.1, "O250": 2.2}, "Hf265": {"O285": 2.05, "O274": 2.06, "O244": 2.07, "O259": 2.09, "O255": 2.19, "O250": 2.23}, "Hf300": {"O309": 2.02, "O310": 2.03, "O290": 2.15, "C23": 2.19, "O301": 2.5, "O306": 2.59}}, "distances_across_the_vacancy_angstrom": {"Hf270–Hf300": {"now": 3.92, "clean": 3.28}, "Hf270–Hf265": {"now": 3.4, "clean": 3.39}, "Hf265–Hf300": {"now": 4.51, "clean": 3.48}}, "new_bonds_between_host_atoms_angstrom": {"C23–Hf300": 2.19, "Hf300–O301": 2.5, "Hf300–O306": 2.59}, "broken_bonds_angstrom": {"O285–Hf300": 3.0}, "largest_move_of_a_host_atom_angstrom": {"beyond": 0.24}, "near_atoms_angstrom": {"Hf270": [-0.87, 1.63, -0.97], "Hf265": [0.05, -1.62, -1.35], "O290": [-1.49, 1.43, 0.92], "O285": [-1.37, -1.92, 0.1], "O250": [-0.27, 0.23, -2.56], "O309": [0.05, 0.29, 2.6], "O259": [2.07, -1.19, -1.63], "O273": [2.65, 1.19, -0.03], "Hf300": [-1.93, -0.08, 2.4], "O256": [-2.54, 0.91, -1.68], "Hf294": [2.1, 0.84, 2.44], "O274": [0.7, -3.26, -0.3], "O254": [0.65, 2.64, -2.01], "O255": [-1.87, -1.93, -2.37], "O310": [-1.68, -2.09, 2.56], "O288": [2.54, -1.25, 2.44], "Hf295": [-0.6, -3.47, 1.3], "O275": [-1.38, 3.58, -0.4], "O244": [0.45, -2.71, -3.06], "O306": [-3.29, 2.11, 2.6], "O301": [-4.42, -0.26, 2.42], "C23": [-2.32, 0.01, 4.56]}}, "r²SCAN": {"bonds_angstrom": {"Hf270": {"O256": 1.95, "O290": 2.0, "O275": 2.09, "O254": 2.1, "O250": 2.2}, "Hf265": {"O285": 2.06, "O274": 2.06, "O244": 2.07, "O259": 2.09, "O255": 2.2, "O250": 2.22}, "Hf300": {"O309": 2.03, "O310": 2.04, "O290": 2.15, "C23": 2.2, "O301": 2.48, "O306": 2.6}}, "distances_across_the_vacancy_angstrom": {"Hf270–Hf300": {"now": 3.91, "clean": 3.28}, "Hf270–Hf265": {"now": 3.39, "clean": 3.38}, "Hf265–Hf300": {"now": 4.49, "clean": 3.49}}, "new_bonds_between_host_atoms_angstrom": {"C23–Hf300": 2.2, "Hf300–O301": 2.48, "Hf300–O306": 2.6}, "broken_bonds_angstrom": {"O285–Hf300": 2.96}, "largest_move_of_a_host_atom_angstrom": {"within 5 Å": 1.01, "beyond": 0.25}}}, "other_minima_without_the_electronic_search": {"HSE06": [{"eV_higher": 0.25}], "r²SCAN": [{"eV_higher": 0.3}, {"eV_higher": 0.65, "spin_in_the_oxide_muB": 1.0}]}, "electrons": {"HSE06": {"oxide_edges_nearest_the_defect_in_the_clean_stack_eV": {"valence": -4.66}, "those_edges_as_the_layer_of_defects_shifts_them_eV": {"valence": -4.67, "conduction": 1.01}, "peaks_that_it_adds_in_that_gap": [{"eV": -4.35, "state": "filled", "states_on_the_near_atoms": 0.4, "mostly_on": ["O309", "O290"]}, {"eV": -1.06, "state": "filled", "states_on_the_near_atoms": 0.9, "mostly_on": ["Hf270", "Hf265"]}, {"eV": 0.91, "state": "empty", "states_on_the_near_atoms": 0.6, "mostly_on": ["Hf270", "Hf265", "O273"]}], "bader_electrons_gained_by_the_electrode": 0.48, "bader_charges": {"Hf270": 2.34, "Hf265": 2.53, "Hf300": 2.54}, "their_changes_from_the_clean_stack": {"Hf270": -0.37, "Hf265": -0.23, "Hf300": -0.15}, "spin_on_the_near_atoms_muB": 0.88, "shift_of_the_oxide's_bands_eV_by_distance_from_that_interface": {"4 Å": -0.01, "8 Å": 0.01, "10 Å": 0.01, "12 Å": 0.01, "15 Å": 0.02}}, "LAK": {"oxide_edges_nearest_the_defect_in_the_clean_stack_eV": {"valence": -4.08}, "those_edges_as_the_layer_of_defects_shifts_them_eV": {"valence": -4.07, "conduction": 0.73}, "peaks_that_it_adds_in_that_gap": [{"eV": -0.98, "state": "filled", "states_on_the_near_atoms": 1.0, "mostly_on": ["Hf270", "Hf265"]}], "bader_electrons_gained_by_the_electrode": 0.48, "bader_charges": {"Hf270": 2.34, "Hf265": 2.53, "Hf300": 2.54}, "their_changes_from_the_clean_stack": {"Hf270": -0.38, "Hf265": -0.24, "Hf300": -0.13}, "spin_on_the_near_atoms_muB": 0.87, "shift_of_the_oxide's_bands_eV_by_distance_from_that_interface": {"4 Å": 0.01, "8 Å": 0.03, "10 Å": 0.03, "12 Å": 0.03, "15 Å": 0.02}}, "r²SCAN": {"oxide_edges_nearest_the_defect_in_the_clean_stack_eV": {"valence": -3.92}, "those_edges_as_the_layer_of_defects_shifts_them_eV": {"valence": -3.92}, "peaks_that_it_adds_in_that_gap": [{"eV": -0.8, "state": "filled", "states_on_the_near_atoms": 1.0, "mostly_on": ["Hf270", "Hf265"]}, {"eV": 0.64, "state": "empty", "states_on_the_near_atoms": 0.5, "mostly_on": ["Hf270", "Hf265", "O273", "O250"]}], "bader_electrons_gained_by_the_electrode": 0.46, "bader_charges": {"Hf270": 2.3, "Hf265": 2.49, "Hf300": 2.49}, "their_changes_from_the_clean_stack": {"Hf270": -0.37, "Hf265": -0.23, "Hf300": -0.15}, "spin_on_the_near_atoms_muB": 0.87, "shift_of_the_oxide's_bands_eV_by_distance_from_that_interface": {"4 Å": 0.0, "8 Å": 0.03, "10 Å": 0.02, "12 Å": 0.02, "15 Å": 0.02}}}, "run_times": ["search of the defect's forms with the learned potential PET-MAD, 5 runs (309 to 311 atoms): 165 to 635 s each on 16 vCPUs (AMD EPYC, Intel Xeon).", "relaxation with r²SCAN, 22 runs (309 to 311 atoms): 148 to 3,896 s each on 32 vCPUs (AMD EPYC, AMD EPYC 9755, Intel Xeon).", "single point with r²SCAN, 13 runs (309 to 311 atoms): 501 to 3,088 s each on 32 vCPUs (AMD EPYC, AMD EPYC 9755, Intel Xeon).", "relaxations with a learned potential, and not DFT, 5 runs (309 to 311 atoms): 8 to 15 s each on one shared H100.", "run in the DFT code that needed a larger machine (309 atoms): 1,902 s on 60 vCPUs (AMD EPYC).", "single point with r²SCAN (309 atoms): 1,953 s on 60 vCPUs (AMD EPYC).", "single point with HSE06, 6 runs (309 to 311 atoms): 294 to 329 s each on one H200.", "relaxation with HSE06 (310 atoms): 54 s on one H200.", "relaxation with HSE06, 6 runs (309 atoms): 72 to 240 s each on one H100.", "single point with HSE06, 3 runs (309 atoms): 331 to 357 s each on one H100.", "single point with LAK, 8 runs (309 to 311 atoms): 1,358 to 4,372 s each on 32 vCPUs (AMD EPYC, AMD EPYC 9755, Intel Xeon).", "survey of an interstitial's places with the learned potential PET-MAD, 2 runs (311 atoms): 122 to 357 s each on 16 vCPUs (AMD EPYC).", "single point with PBEsol, 5 runs (309 to 311 atoms): 833 to 1,355 s each on 32 vCPUs (AMD EPYC, Intel Xeon)."]}